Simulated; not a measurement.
{"subject": "Diffusion of one Sn adatom at a B step (with a triangular microfacet) of Au(111)", "series": ["Adatoms at a B step (with a triangular microfacet) of Au(111), in which the adatom changes", "Sn adatoms at a B step (with a triangular microfacet) of metals' close-packed faces, in which the substrate's metal changes"], "substrate": "The cell has Au₉₆ and one adatom, in 11.60 × 13.60 Å at 90°, and is 25.6 Å high. It was cut from the fcc crystal (a = 4.101 Å in r²SCAN+rVV10), with close-packed rows along x, and its lowest 48 atoms are held. The slab is the vicinal (3 3 2) face, whose straight steps have no kinks and lie only five or six rows apart. The clean slab was relaxed in each semilocal method, also from one random shake, which found nothing lower by over 0.02 eV. No other reconstruction was tried, whatever the real face does.", "method": {"r²SCAN+rVV10": "Plane-wave PAW in the DFT code, with a cutoff of 450 eV (the middle of a smooth one), 3 × 3 k-points centred on Γ, Gaussian smearing of 0.15 eV extrapolated to zero, and a dipole correction. Sites and saddles were run without spin, unless a test of each found a lower magnetic state. Each site and saddle is converged to 0.03 eV/Å on DFT's own forces, and each saddle's DFT curvature along its path is negative or nearly zero, unless a doubt says otherwise. Forces had an SCF tolerance of 1e-6 eV an atom, which is looser than the default. Each energy had the default, and the program's search for lower electronic states.", "PBEsol": "Converged in the same way at its own lattice constant (-0.4%), with a cutoff of 420 eV. Its points began at r²SCAN+rVV10's, and it had no search of its own for other sites or paths.", "RPBE": "Converged in the same way at its own lattice constant (+2.4%), with a cutoff of 420 eV. Its points began at r²SCAN+rVV10's, and it had no search of its own for other sites or paths.", "search": "The learned potential PET-MAD-S v1.6.0, corrected to this case's 30 r²SCAN+rVV10 points, proposed the structures. From 19 unlike places it found 7 sites and traced 9 paths between sites, and 3 exchanges with one surface atom, of which DFT followed the lowest if it came within about 0.6 eV of the hops. Every energy here is DFT's, but which sites a saddle joins, and the stability of each point in other directions, rest on that corrected potential.", "left_out": "The energies have no zero-point or thermal part, and no spin–orbit coupling. The cell is neutral, and the surface has no defects but those named."}, "known_errors": ["Against 5 measured barriers along steps, r²SCAN+rVV10's median error is 35% (0.27 eV), and against 10 measured Ehrlich–Schwoebel barriers it is 0.15 eV (120% of their mean size), with 0.68 eV the worst. PBEsol's are 39% and 136%, and RPBE's 30% and 98%. Always guessing the median measured value would err by 18% and 0.05 eV (44%), so both miss our marks. It was noticed afterwards that one measured descent probably counts from a trap at the step's brink. Counted so, r²SCAN+rVV10's median error falls to 0.10 eV (85%), which still misses. Real steps have kinks, at which descent can be easier. On flat faces, mostly of metals, r²SCAN+rVV10's barriers have a median error of 26% against 87 measurements, which misses our mark of 20%.", "Against 26 measured adsorption energies of metal atoms, nearly all on metals, r²SCAN+rVV10's median error is 26% (0.53 eV; always guessing the measured median gives 15%), and it binds too strongly in 21. That misses our mark of 10%.", "A harder search from other starts, begun on another potential, was made for 7 random cases of this sort (1 slower one had not ended, and may do worse). It changed none of 27 barriers by over 0.03 eV, and 1 more had a value in only one of the searches. Rearranged structures are only met by chance, and it met one over 0.1 eV below the usual search's lowest in none of those cases.", "In 4 random cases at steps, one more layer with a finer k-mesh and more vacuum changed barriers by a mean of 0.02 eV (4% of their mean size) and at most 0.05 eV, and adsorption energies by a mean of 0.01 eV (1% or less of their mean size) and at most 0.01 eV. It changed one case's Ehrlich–Schwoebel barriers by more, from +0.09 to -0.06 eV by a hop, and from -0.07 to -0.16 by exchange. Wider terraces weren't tried. "], "meanings": "An adsorption energy is from the clean slab and the free atom, and is negative where the atom binds. The terrace's hop runs along the step, between the first and second rows behind the edge's own. A barrier for descending counts from the lowest site at the brink, or from the terrace's if the brink has none. An Ehrlich–Schwoebel barrier is the descent's saddle less that of the terrace's hop. In an exchange the adatom takes the place of an atom of the edge, and pushes it out to the step's foot. Exchange on the terrace and along the foot isn't covered, though on some (100) faces it is the terrace's easier move.", "energies_eV": {"barrier for hopping on the terrace": {"r²SCAN+rVV10": 0.086, "PBEsol": 0.106, "RPBE": 0.061}, "barrier for hopping along the step's foot": {"r²SCAN+rVV10": 0.323, "PBEsol": 0.353, "RPBE": 0.224}, "barrier for descending by a hop": {"r²SCAN+rVV10": 0.437, "PBEsol": 0.464, "RPBE": 0.368}, "Ehrlich–Schwoebel barrier, by a hop": {"r²SCAN+rVV10": 0.319, "PBEsol": 0.304, "RPBE": 0.272}, "barrier for descending by exchange": {"r²SCAN+rVV10": 0.08, "PBEsol": 0.12, "RPBE": 0.064}, "Ehrlich–Schwoebel barrier, by exchange": {"r²SCAN+rVV10": -0.038, "PBEsol": -0.039, "RPBE": -0.032}, "energy at the step's foot, from the terrace": {"r²SCAN+rVV10": -0.571, "PBEsol": -0.615, "RPBE": -0.372}, "adsorption energy at the step's foot": {"r²SCAN+rVV10": -4.41, "PBEsol": -4.622, "RPBE": -3.438}}, "agreement_between_methods": ["The barrier for hopping along the step's foot spans 0.129 eV among these 3 methods, or 43% of their mean size.", "The adsorption energy at the step's foot spans 1.184 eV among these 3 methods, or 28% of their mean size.", "Of descent by a hop and descent by exchange, descent by exchange is lower in r²SCAN+rVV10, PBEsol and RPBE.", "They agree on the sign of each energy that more than one of them gives."], "rates_per_second": {"about": "At 25, 100, 250 and 400 °C, for crossing one copy of that saddle from the site that its barrier counts from, by transition-state theory with no tunnelling or recrossing. Every method takes r²SCAN+rVV10's prefactors, which treat the adatom alone, on a held slab, as a quantum harmonic oscillator. The prefactors haven't been checked against measurements, and an error of 0.1 eV in a barrier changes a rate 49-fold at 25 °C and 5.6-fold at 400 °C.", "hopping on the terrace": {"prefactor": "1.7e12, 1.7e12, 1.7e12, 1.7e12 (from vibrations of 2.1, 2.3 and 4.4 THz at the site, and 2.8 and 4.4 THz across the saddle)", "note": "The barrier is under 3 kT from 25 °C in RPBE, and from 100 °C in r²SCAN+rVV10, and from 250 °C in PBEsol. The motion is then no longer by separate hops, and the rate is only a scale.", "r²SCAN+rVV10": "6.1e10, 1.2e11, 2.6e11, 4.0e11", "PBEsol": "2.8e10, 6.5e10, 1.7e11, 2.8e11", "RPBE": "1.6e11, 2.6e11, 4.5e11, 6.1e11", "fastest_over_slowest": "5.8, 4.1, 2.7, 2.2"}, "hopping along the step's foot": {"prefactor": "1.5e12, 1.5e12, 1.5e12, 1.5e12 (from vibrations of 2.0, 2.9 and 3.4 THz at the site, and 3.3 and 4.0 THz across the saddle)", "r²SCAN+rVV10": "5.1e6, 6.4e7, 1.1e9, 5.7e9", "PBEsol": "1.6e6, 2.5e7, 5.9e8, 3.4e9", "RPBE": "2.4e8, 1.4e9, 1.0e10, 3.1e10", "fastest_over_slowest": "1.5e2, 55, 17, 9.2"}, "descending by a hop": {"prefactor": "1.6e12, 1.6e12, 1.6e12, 1.6e12 (from vibrations of 2.2, 2.4 and 4.4 THz at the site, and 3.3 and 4.3 THz across the saddle)", "r²SCAN+rVV10": "6.4e4, 2.0e6, 9.7e7, 8.4e8", "PBEsol": "2.2e4, 8.5e5, 5.3e7, 5.3e8", "RPBE": "9.4e5, 1.7e7, 4.5e8, 2.8e9", "fastest_over_slowest": "42, 20, 8.4, 5.2"}, "descending by exchange": {"prefactor": "1.7e12, 1.7e12, 1.7e12, 1.7e12 (assumed to be that for hopping on the terrace, so these rates may be tenfold off or more)", "note": "The barrier is under 3 kT from 25 °C in RPBE, and from 100 °C in r²SCAN+rVV10, and from 250 °C in PBEsol. The motion is then no longer by separate hops, and the rate is only a scale.", "r²SCAN+rVV10": "7.8e10, 1.4e11, 3.0e11, 4.4e11", "PBEsol": "1.6e10, 4.2e10, 1.2e11, 2.2e11", "RPBE": "1.4e11, 2.4e11, 4.2e11, 5.8e11", "fastest_over_slowest": "8.8, 5.7, 3.5, 2.6"}}, "sites_and_saddles_in_r²SCAN+rVV10": {"terrace site": {"nearest_neighbours_A": "2 Au at 2.69, 1 Au at 2.70", "distance_beyond_the_edge's_row_A": -3.14, "height_over_the_edge's_row_A": 2.25, "most_displaced_atom_of_the_slab": "Au, by 0.14 Å", "adatom's_Bader_charge_e": 0.74, "adatom's_Hirshfeld_moment_muB": 0.0, "change_in_the_work_function_eV": -0.29, "atoms_around_the_adatom_A": "Sn 0.00 0.00 0.00; Au -1.58 1.13 -1.86; Au 1.58 1.13 -1.86; Au 0.00 -1.35 -2.33; Au 0.00 3.44 -1.66; Au -2.92 -1.30 -2.32; Au 2.92 -1.30 -2.32"}, "saddle on the terrace": {"energy_over_the_terrace_site_eV": 0.086, "nearest_neighbours_A": "2 Au at 2.65, 1 Au at 2.94, 1 Au at 3.17", "distance_beyond_the_edge's_row_A": -3.72, "height_over_the_edge's_row_A": 2.23, "most_displaced_atom_of_the_slab": "Au, by 0.24 Å", "adatom's_Bader_charge_e": 0.74, "adatom's_Hirshfeld_moment_muB": 0.0, "change_in_the_work_function_eV": -0.26, "adatom's_rough_share_of_the_motion_along_the_path": 0.86, "atoms_around_the_adatom_A": "Sn 0.00 0.00 0.00; Au 1.01 -0.86 -2.29; Au -0.69 1.82 -1.80; Au -1.96 -0.72 -2.07; Au 2.26 1.56 -1.59; Au -0.55 -3.15 -2.62"}, "site at the brink": {"energy_over_the_terrace_site_eV": -0.032, "nearest_neighbours_A": "1 Au at 2.67, 2 Au at 2.69", "distance_beyond_the_edge's_row_A": -0.67, "height_over_the_edge's_row_A": 2.11, "most_displaced_atom_of_the_slab": "Au, by 0.14 Å", "adatom's_Bader_charge_e": 0.7, "adatom's_Hirshfeld_moment_muB": 0.0, "change_in_the_work_function_eV": -0.24, "atoms_around_the_adatom_A": "Sn 0.00 0.00 0.00; Au 0.00 -1.48 -2.22; Au 1.54 1.12 -1.91; Au -1.54 1.12 -1.91; Au 2.89 -1.38 -2.18; Au -2.90 -1.38 -2.18"}, "saddle of the descent by a hop": {"energy_over_the_terrace_site_eV": 0.405, "nearest_neighbours_A": "2 Au at 2.59", "distance_beyond_the_edge's_row_A": 0.9, "height_over_the_edge's_row_A": 1.83, "most_displaced_atom_of_the_slab": "Au, by 0.22 Å", "adatom's_Bader_charge_e": 0.73, "adatom's_Hirshfeld_moment_muB": 0.0, "change_in_the_work_function_eV": -0.33, "adatom's_rough_share_of_the_motion_along_the_path": 0.96, "atoms_around_the_adatom_A": "Sn 0.00 0.00 0.00; Au 1.66 -0.55 -1.90; Au -1.66 -0.55 -1.91; Au 0.00 -2.91 -2.19; Au 0.00 1.03 -3.73; Au -2.94 -3.00 -2.20; Au 2.94 -3.00 -2.20"}, "saddle of the descent by exchange": {"energy_over_the_terrace_site_eV": 0.048, "nearest_neighbours_A": "1 Au at 2.60, 1 Au at 2.67, 1 Au at 2.80, 1 Au at 3.04", "distance_beyond_the_edge's_row_A": -0.86, "height_over_the_edge's_row_A": 1.82, "most_displaced_atom_of_the_slab": "Au, by 0.91 Å, with its neighbours 1 Sn at 2.60, 1 Au at 2.70, 1 Au at 2.73, 1 Au at 2.85, 1 Au at 2.97 Å", "adatom's_Bader_charge_e": 0.74, "adatom's_Hirshfeld_moment_muB": 0.0, "change_in_the_work_function_eV": -0.22, "adatom's_rough_share_of_the_motion_along_the_path": 0.3, "atoms_around_the_adatom_A": "Sn 0.00 0.00 0.00; Au -0.44 2.06 -1.53; Au 1.19 -1.42 -1.92; Au -1.71 -1.26 -1.82; Au 2.37 1.12 -1.56; Au -3.14 1.16 -1.62; Au -0.33 0.24 -4.05"}, "site at the step's foot": {"energy_over_the_terrace_site_eV": -0.571, "nearest_neighbours_A": "1 Au at 2.78, 2 Au at 2.81, 2 Au at 2.85", "distance_beyond_the_edge's_row_A": 2.49, "height_over_the_edge's_row_A": 0.04, "most_displaced_atom_of_the_slab": "Au, by 0.38 Å", "adatom's_Bader_charge_e": 0.72, "adatom's_Hirshfeld_moment_muB": 0.0, "change_in_the_work_function_eV": -0.1, "atoms_around_the_adatom_A": "Sn 0.00 0.00 0.00; Au 0.00 -0.95 -2.61; Au 1.48 -2.35 -0.43; Au -1.48 -2.35 -0.43; Au 1.46 1.59 -1.85; Au -1.47 1.59 -1.85; Au 2.93 -0.81 -2.33; Au -2.93 -0.81 -2.33"}, "saddle along the step's foot": {"energy_over_the_terrace_site_eV": -0.248, "nearest_neighbours_A": "1 Au at 2.64, 1 Au at 2.67, 2 Au at 2.92", "distance_beyond_the_edge's_row_A": 2.46, "height_over_the_edge's_row_A": 0.1, "most_displaced_atom_of_the_slab": "Au, by 0.26 Å", "adatom's_Bader_charge_e": 0.76, "adatom's_Hirshfeld_moment_muB": 0.0, "change_in_the_work_function_eV": -0.15, "adatom's_rough_share_of_the_motion_along_the_path": 0.88, "atoms_around_the_adatom_A": "Sn 0.00 0.00 0.00; Au 0.00 -2.61 -0.36; Au 0.00 1.72 -2.04; Au 1.48 -0.83 -2.38; Au -1.48 -0.83 -2.38; Au -2.88 -2.45 -0.49; Au 2.89 -2.45 -0.49; Au 2.92 1.62 -2.01; Au -2.92 1.62 -2.01"}}, "clean_surface": {"work_function_eV": {"r²SCAN+rVV10": 5.19, "PBEsol": 5.21, "RPBE": 4.96}}, "free_atom": {"moment_muB": {"r²SCAN+rVV10": 2.0, "PBEsol": 2.0, "RPBE": 2.0}, "has_fractional_occupations_in": ["PBEsol"]}, "run_times": ["r²SCAN+rVV10 relaxation of a bulk metal in the DFT code (1 atoms): 8 s on 8 vCPUs (AMD EPYC).", "r²SCAN+rVV10 relaxation of a clean slab (96 atoms): 1,033 s on 16 vCPUs (Intel Xeon).", "search for sites and paths on the learned potential PET-MAD-S v1.6.0 (97 atoms): 771 s on 8 vCPUs (AMD EPYC).", "r²SCAN+rVV10 single points that steer the search in the DFT code, 5 runs (97 atoms): 15 to 21 s each on one H100.", "search for sites and paths on the learned potential PET-MAD-S v1.6.0, corrected to the DFT points so far, 3 runs (97 atoms): 320 to 510 s each on 8 vCPUs (AMD EPYC, Intel Xeon).", "r²SCAN+rVV10 points that settle a minimum, and its search for lower states, in the DFT code, 3 runs (97 atoms): 47 to 64 s each on one H100.", "r²SCAN+rVV10 points that settle a saddle, and its search for lower states, in the DFT code, 4 runs (97 atoms): 48 to 65 s each on one H100.", "r²SCAN+rVV10 single point of a clean slab, with the search for lower states, in the DFT code (96 atoms): 1,670 s on 16 vCPUs (Intel Xeon).", "r²SCAN+rVV10 states of a free atom in the DFT code (1 atoms): 148 s on 8 vCPUs (AMD EPYC).", "r²SCAN+rVV10 single points for the adatom's vibrations in the DFT code, 6 runs (97 atoms): 29 to 32 s each on one H100.", "PBEsol relaxation of a bulk metal in the DFT code (1 atoms): 7 s on 8 vCPUs (AMD EPYC).", "PBEsol relaxation of a clean slab, 2 runs (96 atoms): 101 to 1,015 s each on 16 vCPUs (Intel Xeon, Intel Xeon 6975P-C).", "PBEsol single point of a clean slab, with the search for lower states, in the DFT code (96 atoms): 1,478 s on 16 vCPUs (Intel Xeon).", "PBEsol states of a free atom in the DFT code (1 atoms): 70 s on 8 vCPUs (AMD EPYC).", "PBEsol points that settle a minimum, and its search for lower states, in the DFT code, 3 runs (97 atoms): 31 to 63 s each on one H100.", "PBEsol points that settle a saddle, and its search for lower states, in the DFT code, 4 runs (97 atoms): 37 to 50 s each on one H100.", "RPBE relaxation of a bulk metal in the DFT code (1 atoms): 7 s on 8 vCPUs (AMD EPYC).", "RPBE relaxation of a clean slab, 2 runs (96 atoms): 78 to 1,030 s each on 16 vCPUs (AMD EPYC, Intel Xeon Platinum 8488C).", "RPBE single point of a clean slab, with the search for lower states, in the DFT code (96 atoms): 596 s on 16 vCPUs (Intel Xeon).", "RPBE states of a free atom in the DFT code (1 atoms): 39 s on 8 vCPUs (AMD EPYC).", "RPBE points that settle a minimum, and its search for lower states, in the DFT code, 3 runs (97 atoms): 31 to 35 s each on one H100.", "RPBE points that settle a saddle, and its search for lower states, in the DFT code, 4 runs (97 atoms): 39 to 45 s each on one H100."]}